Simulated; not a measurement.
{"step": "Al(iPr-amd)(CH3)2* → Al(iPr-amd)(CH3)* + CH3*", "abbreviations": {"iPr-amd": "N,N'-diisopropylacetamidinate, C8H17N2"}, "face": "Ni₂Al₃(10-11)", "about": "Part of a network of reactions for the thermal atomic layer deposition of Ni2Al3 on itself. The slab was cut from the crystal at rev-vdW-DF2's lattice (a = 4.023, c = 4.895 Å), and is 8.5 Å thick, with its lowest 56% of atoms held and Al outermost. In rev-vdW-DF2 it had the lowest surface energy of 27 endings of 9 low-index faces that aren't polar, each in its smallest cell, at chemical potentials midway between those of the film's equilibria with its two neighbouring solids. In rev-vdW-DF2's tests of this slab with Cl, CO and an adatom, a finer k-mesh than the energies' moved an energy of adsorption by up to 0.01 eV (0.9%), a wider cell (where the site was the same) by 0.01 eV (0.9%), and more held layers by 0.04 eV (2.9%), where the percentages are of those energies' mean size.", "method": "Plane-wave PAW DFT in our DFT code. rev-vdW-DF2 made the structures and vibrations, from starts that learned potentials proposed, and r²SCAN+rVV10, optB88-vdW and RPBE are single points on those structures. optB88-vdW is close kin to rev-vdW-DF2, so their agreement shows little, and RPBE has no dispersion, so it binds large fragments too weakly. A star marks what is adsorbed. Each fragment is alone in its cell on a clean face, where a film that grows is crowded and rough. Energies are electronic, with no zero-point energy unless they say so. The slab is Al96Ni48, with its lowest 80 atoms held, in a cell of 1.93 nm² by 27.5 Å, with a dipole correction. Its k-mesh is 2×2 shifted for structures and 3×3 for energies, which are extrapolated from a Gaussian smearing of 0.2 eV. Each energy had a search for lower electronic states. rev-vdW-DF2's also tested for a magnet, and the other methods have spin only where it found one. Wavenumbers are with the slab held still, so by the reduced mass the stretch of a bond to one of its atoms is too low, by up to about half where that atom is much the lighter. Reactants and products are each at their lowest found, and apart, from runs that aren't among those timed here. Free molecules and solids were relaxed in rev-vdW-DF2 too, in cells and meshes of their own, and each method has one cutoff for them and the slab. Atoms count as bonded within 1.22 times the sum of their covalent radii plus 0.1 Å, and hollows of different stacking aren't told apart.", "search": "The learned potential PET-MAD began 18 scans and 40 guesses with the bonds half made, and refined the lowest, which it also tried at 24 other places. Another learned potential climbed from 32 copies of the lowest tops. A second search began from a low pose of Al(iPr-amd)(CH3)2* that DFT had relaxed, and DFT also tried pulling that apart. DFT tried 1 of the lowest paths, and a lower one may exist. Moves between sites and conformers are taken to be faster than the step. One calculator jumped between all these structures, which is the likely cause of any warning on its trajectory's energy.", "known_errors": ["Against 15 barriers of small molecules on Ru, Rh, Ir and NiAl, derived from measurements (three are those of functionals that match molecular beams, one of them RPBE), the mean absolute error was 0.41 eV (46% of the mean size) in rev-vdW-DF2, 0.50 (55%) in r²SCAN+rVV10, 0.35 (39%) in optB88-vdW and 0.16 (18%) in RPBE. On average rev-vdW-DF2 put the 7 from the gas 0.56 eV (77%) too low, the 5 splittings on the surface 0.29 eV (31%) too low and the 3 recombinations 0.28 eV (22%) too high. In rev-vdW-DF2, 29 differences between them of over 0.2 eV (0.87 on average) were 58% off, and 86% had the right sign. So rev-vdW-DF2 missed our pass mark (0.2 eV and 25%, with differences under 50% off and 85% right in sign). RPBE met it. Trends between faces are barely tested. No measured case had a halogen, a precursor or a large ligand, or was on Mo or a silicide.", "In all 26 whole reactions that were checked against tabulated enthalpies (of metal halides, carbonyls and RuO₄), all four methods put the way from the gaseous precursor to the film too far uphill, by a mean 1.6 to 1.9 eV a molecule (47% to 57% of the mean size). Their spread doesn't show this error, and how it's shared among the steps is unknown.", "A random 162 steps were searched again on PET-MAD alone, about three times as hard and from another seed. In rev-vdW-DF2 its top was over 0.1 eV lower (about 14% of a typical barrier) in 24, and that much higher in 11. Only 10 of the lower ones were converged saddles that lead to the products, and those were at most 0.5 eV lower.", "As a test of the program alone, VASP made r²SCAN+rVV10 single points on the same structures for 1099 steps of smaller fragments without spin. Its barriers differed from our DFT code's by a mean 0.004 eV (0.6% of their mean size), and by at most 0.03."], "outcome": "The top is a saddle that was converged on DFT's forces, with a negative curvature along its mode. DFT relaxations from its two sides gave the structures before and after it. Those could stop at 0.05 eV/Å, so either may be a shelf and no true minimum.", "top_above_the_reactants_eV": {"rev-vdW-DF2": 0.65, "r²SCAN+rVV10": 0.69, "optB88-vdW": 0.73, "RPBE": 0.22, "range": "0.51 eV, 89% of their mean size (0.08 eV without RPBE)"}, "top_above_the_free_molecule_eV": {"rev-vdW-DF2": -1.07, "r²SCAN+rVV10": -1.17, "optB88-vdW": -1.16, "RPBE": 0.81, "range": "1.98 eV, 188% of their mean size (0.10 eV without RPBE)", "signs": "differ, but only by RPBE's"}, "reaction_energy_eV": {"rev-vdW-DF2": -0.87, "r²SCAN+rVV10": -0.88, "optB88-vdW": -0.86, "RPBE": -1.04, "range": "0.18 eV, 20% of their mean size (0.02 eV without RPBE)", "signs": "agree"}, "rates": {"about": "By transition-state theory, at kT/h over the highest in free energy of the top and the two sides, with no tunnelling, diffusion or count of equivalent paths. Where two fragments meet, a constant is per site, and is to be multiplied by both coverages. The adsorbate's atoms vibrate harmonically on a rigid slab, with imaginary modes and those under 50 cm⁻¹ raised to that, which understates the entropy of what is loosely bound.", "°C": [200, 300, 400], "forward": {"rev-vdW-DF2_zero_point_change_to_the_top_eV": 0.04, "rev-vdW-DF2_prefactor_over_the_top_at_300_°C_per_s": "8.4e+13", "log10_rate_constant_per_s": {"rev-vdW-DF2": [6.5, 7.9, 8.8], "r²SCAN+rVV10": [6.2, 7.6, 8.5], "optB88-vdW": [5.7, 7.2, 8.2], "RPBE": [11.1, 11.7, 12.0], "range": [5.4, 4.5, 3.8], "range_without_RPBE": [0.8, 0.7, 0.6]}}, "backward": {"rev-vdW-DF2_zero_point_change_to_the_top_eV": 0.05, "rev-vdW-DF2_prefactor_over_the_top_at_300_°C_per_s": "1.6e+13", "log10_rate_constant_per_s": {"rev-vdW-DF2": [-3.6, -0.7, 1.4], "r²SCAN+rVV10": [-4.0, -1.0, 1.1], "optB88-vdW": [-4.3, -1.2, 0.9], "RPBE": [-0.8, 1.7, 3.4], "range": [3.5, 2.9, 2.5], "range_without_RPBE": [0.7, 0.5, 0.5]}}, "from_the_gas": {"about": "Of an ideal gas that is trapped at every collision, and then either leaves or takes this step, on 15 sites a nm².", "collisions_per_site_and_s_at_10_Pa": [5700.0, 5200.0, 4800.0], "log10_chance_per_collision": {"rev-vdW-DF2": [0.0, 0.0, -0.4], "r²SCAN+rVV10": [0.0, 0.0, -0.1], "optB88-vdW": [0.0, 0.0, -0.1], "RPBE": [-17.3, -15.6, -14.4], "range": [17.3, 15.6, 14.3], "range_without_RPBE": [0.0, 0.0, 0.3]}}}, "in_rev-vdW-DF2": {"apart": {"Al(iPr-amd)(CH3)2*": "C to 1 Al; N to 1 Al (×2)", "Al(iPr-amd)(CH3)*": "Al to 3 Al; C to 1 Al; N to 1 Al (×2)", "CH3*": "C to 1 Al"}, "along_the_path": {"before": {"eV_against_the_top_on_the_structures_mesh": -0.03, "parting_Al1–C2_Å": 2.22, "bonded": "Al to 3 Al; C to 1 Al; N to 1 Al"}, "top": {"eV_against_the_top_on_the_structures_mesh": 0.0, "parting_Al1–C2_Å": 2.54, "bonded": "Al to 3 Al; C to 1 Al; N to 1 Al"}, "after": {"eV_against_the_top_on_the_structures_mesh": -0.02, "parting_Al1–C2_Å": 2.93, "bonded": "Al to 3 Al; C to 1 Al; N to 1 Al"}}, "at_the_top": {"bonds_to_the_slab_Å": {"Al1–Al(s)": [2.65, 2.83, 2.98], "C2–Al(s)": [2.08], "N15–Al(s)": [2.09]}, "own_bonds_Å": {"Al1–C2": 2.54, "Al1–C6": 1.99, "Al1–C14": 2.55, "C10–C14": 1.5, "Al1–N15": 2.37, "C14–N15": 1.38, "N15–C16": 1.5, "C16–C18": 1.54, "C16–C22": 1.53, "Al1–N26": 1.97, "C14–N26": 1.32, "N26–C27": 1.48, "C27–C29": 1.53, "C27–C33": 1.54}, "bader_charge_e": -1.16, "bader_charges_e": {"Al1": 1.42, "C2": -0.76, "C6": -0.67, "C10": 0.01, "C14": 0.97, "N15": -1.38, "C16": 0.32, "C18": -0.0, "C22": 0.02, "N26": -1.36, "C27": 0.34, "C29": 0.03, "C33": 0.02}, "work_function_eV": {"clean": 3.88, "with_it": 3.17}, "largest_move_of_a_slab_atom_Å": 0.45, "wavenumbers_cm-1": "61i 41 52 60 65 82 87 107 117 125 130 142 154 166 177 188 199 212 228 235 242 267 279 299 313 341 364 391 404 415 422 437 502 554 577 583 594 619 645 670 693 763 804 862 896 908 915 928 934 978 1008 1035 1099 1101 1120 1124 1143 1169 1170 1200 1261 1278 1292 1339 1342 1349 1352 1366 1368 1370 1377 1387 1396 1411 1414 1415 1421 1433 1435 1441 1445 1448 1453 1462 1533 2747 2877 2921 2924 2924 2936 2940 2943 2957 2957 2985 2985 2997 3001 3001 3007 3008 3009 3015 3019 3030 3054 3114", "structure_Å": "Al1 0.00 0.00 2.27; C2 1.65 -1.92 2.25; H3 1.69 -3.03 2.19; H4 2.68 -1.57 2.46; H5 1.08 -1.73 3.17; C6 1.00 0.85 3.76; H7 0.47 0.80 4.73; H8 1.22 1.91 3.55; H9 1.98 0.35 3.89; C10 -3.52 -0.26 4.14; H11 -3.50 0.58 4.84; H12 -3.47 -1.18 4.73; H13 -4.48 -0.22 3.61; C14 -2.37 -0.16 3.18; N15 -2.17 0.94 2.38; C16 -2.59 2.29 2.86; H17 -2.33 2.95 1.99; C18 -4.08 2.52 3.15; H19 -4.34 2.32 4.20; H20 -4.73 1.90 2.50; H21 -4.32 3.57 2.94; C22 -1.73 2.81 4.01; H23 -2.07 3.81 4.30; H24 -1.81 2.16 4.90; H25 -0.67 2.87 3.73; N26 -1.44 -1.09 3.04; C27 -1.44 -2.45 3.62; H28 -0.73 -3.00 2.98; C29 -0.87 -2.43 5.04; H30 0.11 -1.93 5.08; H31 -1.55 -1.90 5.73; H32 -0.75 -3.46 5.41; C33 -2.77 -3.22 3.55; H34 -3.40 -3.09 4.44; H35 -2.55 -4.30 3.47; H36 -3.35 -2.95 2.66; Al(s) 0.64 1.15 -0.03; Al(s) -2.11 0.74 0.30; Al(s) 1.27 -1.51 0.24"}}, "notes": ["Whatever has over nine atoms other than H is in a wider cell than the rest. Each energy is taken against its own cell's clean slab.", "In RPBE the reactant lies above the free molecule at this structure, so that method's rates here mean little.", "No barrier was sought between the gas and its adsorbed state."], "run_times": ["a search for a fragment's poses with the learned potential PET-MAD (180 atoms): 1,516 s on 16 vCPUs (Intel Xeon).", "a search for a step's saddles with the learned potential PET-MAD, 2 runs (180 atoms): 3,294 to 3,786 s each on 16 vCPUs (AMD EPYC).", "rev-vdW-DF2 search for a saddle and its ends in our DFT code, with the learned potential PET-MAD choosing the steps, 3 runs (180 atoms): 1,855 to 7,138 s each on 16 vCPUs (Intel Xeon).", "rev-vdW-DF2 relaxation of a slab in our DFT code (144 atoms): 128 s on 16 vCPUs (Intel Xeon).", "rev-vdW-DF2 single point on a slab in our DFT code, with a search for lower electronic states, 2 runs (144 atoms): 99 to 707 s each on 16 vCPUs (AMD EPYC, Intel Xeon).", "r²SCAN+rVV10 single point on a slab in our DFT code, with a search for lower electronic states, 2 runs (144 to 180 atoms): 380 to 1,023 s each on 16 vCPUs (Intel Xeon).", "optB88-vdW single point on a slab in our DFT code, with a search for lower electronic states, 2 runs (144 to 180 atoms): 102 to 209 s each on 16 vCPUs (AMD EPYC, Intel Xeon).", "RPBE single point on a slab in our DFT code, with a search for lower electronic states, 2 runs (144 to 180 atoms): 76 to 189 s each on 16 vCPUs (AMD EPYC, Intel Xeon).", "searches for saddles and their ends with a learned potential, and not DFT (180 atoms): 20 s on one shared H100.", "a run of our DFT code that needed more memory (180 atoms): 399 s on 16 vCPUs (AMD EPYC).", "rev-vdW-DF2 single point on a slab in our DFT code, with a search for lower electronic states (180 atoms): 316 s on 32 vCPUs (AMD EPYC).", "rev-vdW-DF2 force constants of an adsorbate by finite differences in our DFT code, 6 runs (180 atoms): 1,352 to 2,565 s each on 16 vCPUs (AMD EPYC, Intel Xeon)."]}